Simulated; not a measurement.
{"material": "CoSb₃ with Pd on 4 of 8 Co sites and Pb on 12 of 24 Sb sites", "family": "alloyed compounds of solder joints and wire bonds", "design": {"compound": "CoSb3", "pad_additive": "Pd", "pad_percent": 50, "solder_additive": "Pb", "solder_percent": 50}, "formula": "CoPdSb3Pb3", "started_from": "a measured structure of the plain compound (Acta Chemica Scandinavica A 28, 99, 1974; Crystallography Open Database 9015513)", "space_group_of_that_start": "Im-3", "method": "r²SCAN, at 0 K, with the cell and atoms relaxed and without spin–orbit coupling. Most runs of bands are", "check_against_measurements": {"summary": "For plain compounds the change of volume passed its check against diffraction, where differences between two missed by 1.6 percentage points (root mean square, 106 crystals), or 2.1 for those of Fe and Co (19). So did an additive's effect on it in alloys without Fe or Co, missing by 0.8 in 10 series. The heat was compared with calorimetry on 52 crystals, and on 11 additions, whose effects it missed by 3.7 kJ for each mole of atoms, against a bar of 2.5, and the energy above rivals is unchecked.", "properties": {"change of volume": {"bar": "missed, with an error in an additive's effect of 1.01 percentage points in alloys with Fe or Co, the only ones that missed, against a bar of 1 and 1.7 for predicting no change", "least_change_taken_as_resolved": "2.2 percentage points"}, "heat of reaction": {"bar": "missed, with an error in a change of 11 kJ for each mole of atoms, against a bar of 8 and 27 for predicting no change", "least_change_taken_as_resolved": "11.1 kJ/mol of atoms"}}}, "warnings": "The compound is in the lowest of the ordered structures that were tried, which isn't always the one that is known, and it may form only when hot or under pressure. Most measured compounds of Cu, Ni, Fe and Co give out more heat than is calculated, so a positive heat needn't mean that one doesn't form. The rivals are the elements and a list of binary compounds, calculated in the same way, with no solid solutions or ternary compounds. Phonons aren't tested.", "volume_change_on_forming_from_the_solid_elements_percent": -1.28, "heat_of_formation_kJ_per_mole_of_atoms": -5.57, "energy_above_its_rivals_kJ_per_mole_of_atoms": 9.76, "rivals_lowest_mixture_by_shares_of_the_atoms": {"Co": 0.042, "Pb": 0.375, "CoSb3": 0.333, "PdSb": 0.25}, "largest_move_of_an_atom_on_relaxing_angstrom": 0.31, "largest_strain_of_the_cells_shape_percent": 1.2, "passes_the_test_of_stability": false, "test_of_stability": "On relaxing, no atom moves by over 0.6 Å and the cell's shape strains by at most 12%. The crystal also lies at most 5 kJ for each mole of atoms above its rivals, or, if the compound without additives already lies above its own rivals, at most 5 kJ more than that.", "volume_cubic_angstrom_per_atom": 26.386, "density_g_per_cm3": 9.064, "structure_before_relaxing": {"cell_angstrom": [[9.4481, 0.0, 0.0], [0.0, 9.4481, 0.0], [0.0, 0.0, 9.4481]], "symbols": ["Co", "Co", "Co", "Pd", "Sb", "Sb", "Pb", "Sb", "Pb", "Sb", "Pb", "Sb", "Sb", "Sb", "Pb", "Pb", "Co", "Pd", "Pd", "Pd", "Sb", "Pb", "Pb", "Pb", "Pb", "Sb", "Pb", "Sb", "Sb", "Pb", "Sb", "Pb"], "fractional_positions": [[0.25, 0.25, 0.75], [0.75, 0.25, 0.75], [0.25, 0.25, 0.25], [0.25, 0.75, 0.75], [0.3351, 0.1602, 0.0], [0.1649, 0.3398, 0.5], [0.8351, 0.3398, 0.5], [0.6649, 0.1602, 0.0], [0.1602, 0.0, 0.6649], [0.3398, 0.5, 0.8351], [0.3398, 0.5, 0.1649], [0.1602, 0.0, 0.3351], [0.0, 0.3351, 0.8398], [0.5, 0.1649, 0.6602], [0.5, 0.8351, 0.6602], [0.0, 0.6649, 0.8398], [0.75, 0.75, 0.25], [0.25, 0.75, 0.25], [0.75, 0.75, 0.75], [0.75, 0.25, 0.25], [0.8351, 0.6602, 0.5], [0.6649, 0.8398, 0.0], [0.3351, 0.8398, 0.0], [0.1649, 0.6602, 0.5], [0.6602, 0.5, 0.1649], [0.8398, 0.0, 0.3351], [0.8398, 0.0, 0.6649], [0.6602, 0.5, 0.8351], [0.5, 0.8351, 0.3398], [0.0, 0.6649, 0.1602], [0.0, 0.3351, 0.1602], [0.5, 0.1649, 0.3398]]}, "structure_after_relaxing": {"cell_angstrom": [[9.4023, -0.0389, 0.0189], [-0.0388, 9.5491, 0.0301], [0.0188, 0.0306, 9.4046]], "symbols": ["Co", "Co", "Co", "Pd", "Sb", "Sb", "Pb", "Sb", "Pb", "Sb", "Pb", "Sb", "Sb", "Sb", "Pb", "Pb", "Co", "Pd", "Pd", "Pd", "Sb", "Pb", "Pb", "Pb", "Pb", "Sb", "Pb", "Sb", "Sb", "Pb", "Sb", "Pb"], "fractional_positions": [[0.25398, 0.25666, 0.75126], [0.74058, 0.2567, 0.76371], [0.23587, 0.24024, 0.24605], [0.2592, 0.73714, 0.74986], [0.3249, 0.16886, -0.00097], [0.16933, 0.32171, 0.498], [0.83483, 0.33824, 0.50834], [0.64629, 0.16187, -0.00717], [0.1701, 0.00183, 0.66957], [0.34546, 0.4882, 0.84061], [0.32459, 0.49112, 0.17126], [0.15298, 0.00562, 0.33728], [-0.00121, 0.31336, 0.83718], [0.49991, 0.19135, 0.66012], [0.50109, 0.86147, 0.64156], [0.00011, 0.63544, 0.8348], [0.75349, 0.76277, 0.26215], [0.25545, 0.75891, 0.25618], [0.74379, 0.73798, 0.74288], [0.75829, 0.24169, 0.24049], [0.82811, 0.65472, 0.48969], [0.69319, 0.84803, 0.00651], [0.35045, 0.8558, -0.00326], [0.15212, 0.63644, 0.5007], [0.67398, 0.51219, 0.175], [0.84598, -0.00527, 0.34191], [0.82692, 0.00814, 0.67165], [0.65347, 0.49068, 0.84451], [0.51297, 0.84556, 0.32446], [-0.00447, 0.68015, 0.16269], [0.00842, 0.33192, 0.1447], [0.48984, 0.17047, 0.33826]]}, "unchecked_band_gap_on_the_k_mesh_eV_negative_for_an_overlap": {"r²SCAN": -0.25, "HSE06 (r²SCAN's plus their difference on a coarser mesh)": -0.18}, "additives_sites": "One ordered arrangement, the lowest that the learned potential PET-MAD found on relaxing candidates. It also gave the starting volume.", "run_times": ["search of arrangements with the learned potential PET-MAD (32 atoms): 311 s on 16 vCPUs (AMD EPYC).", "r²SCAN relaxation of the cell (32 atoms): 4,846 s on 16 vCPUs (AMD EPYC).", "r²SCAN relaxation of the cell (32 atoms): 2,080 s on 60 vCPUs (AMD EPYC).", "r²SCAN bands in the DFT code (32 atoms): 165 s on 60 vCPUs (AMD EPYC).", "r²SCAN bands in the DFT code (32 atoms): 77 s on 16 vCPUs (Intel Xeon).", "HSE06 bands in the DFT code (32 atoms): 2,566 s on 60 vCPUs (AMD EPYC)."]}